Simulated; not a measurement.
{"formula": "VI2Br", "space_group": "C2/m", "property": "magnetic ground state among collinear orders", "method": {"name": "r²SCAN+U+rVV10 (U = 1 eV on V)", "program": "dft", "known_error": "On oxides and halides with a U in our tests, it told rightly whether a magnet has a net moment or is an antiferromagnet in 158 of 184, missed measured ordered moments by 0.3 μB on average, and gave an order to 10 of 11 that really have none. Its competing phases and elements may have used any of our builds. Put on one zero, their energies agreed within 0.13 meV per atom in nine of ten, but about one magnetic run in fifty ended in another state."}, "notes": ["The moments are spins alone, and a site's is that within a sphere whose radius is about 0.4 of its atom's shortest bond.", "The values with spin–orbit coupling rest on a further run, with no atom moved and the spins started along c. All the others leave it out.", "In our tests on five chlorides and bromides, the gap in r²SCAN with a U was up to 1.5 eV too narrow."], "caution": "Some of these results are doubtful; see the notes after them.", "structure": {"cell": {"a": 6.986, "b": 11.45, "c": 7.065, "beta": 109.6}, "sites": [["V", "4g", 0, 0.1661, 0], ["I", "8j", 0.2474, 0.1742, 0.7599], ["Br", "4i", 0.2093, 0, 0.2199]], "relaxed_in": "r²SCAN+U+rVV10 (U = 1 eV on V)", "starting_structure": "a calculated one, made by putting other elements into a structure from the Materials Project or the Crystallography Open Database and relaxing it with the learned potential PET-OMat"}, "values": {"magnetic_order": "ferromagnetic", "kind_of_order_is_decided_in_this_method": false, "net_moment_μB_per_formula_unit": 2.0, "magnetisation_T": 0.18, "site_moments_μB": {"V": 1.95, "I": -0.07, "Br": -0.03}, "with_spin_orbit": {"sizes_of_spin_moments_μB": {"V": 1.95}, "net_spin_moment_μB_per_formula_unit": 2.01}, "without_it_on_the_same_k_points": {"sizes_of_spin_moments_μB": {"V": 1.95}, "net_spin_moment_μB_per_formula_unit": 2.0}, "list_of_orders": [{"order": "parallel spins", "energy_meV_per_magnetic_atom": 0}, {"order": "spins opposed in all of the V–V pairs at 3.80 Å, none at 7.02 Å and none at 7.07 Å", "energy_meV_per_magnetic_atom": 0.6}, {"order": "spins opposed in none of the V–V pairs at 3.80 Å, all at 7.02 Å and all at 7.07 Å", "energy_meV_per_magnetic_atom": 1.1}, {"order": "spins opposed in all of the V–V pairs at 3.80 Å, all at 7.02 Å and all at 7.07 Å", "energy_meV_per_magnetic_atom": 1.6}]}, "ground_state": {"method": "r²SCAN+U+rVV10", "program": "dft", "energy_above_hull_meV_per_atom": 17}, "notes_on_the_results": {"notes": ["By their coarse meshes of k-points, the list's energies can be several meV off.", "The magnetic order is undecided, since the lowest states are too close to rank with confidence. One of them has opposed spins and no net moment, and the values are for another.", "This is the lowest state found from 14 collinear starts. The list's distances and energies, per V, are from rougher runs with fewer k-points, on the structure relaxed from parallel spins. With the two compared states relaxed and with the full k-points, the best other state lies 0.6 meV per V higher. The gap depends on the order: in r²SCAN+U+rVV10 and on the same k-points, another state, with opposed spins and no net moment, has a gap that is 0.22 eV wider. The list leaves out further states, from +6.9 up.", "The electrons with a U may settle in several states, and this is the lowest that a search found in this cell."]}}